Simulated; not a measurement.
{"formula": "BaCaAs2O7", "space_group": "P-1", "property": "relaxed structure and formation energy", "method": {"name": "r²SCAN", "program": "dft", "known_error": "On oxides and halides in our tests, it missed measured formation enthalpies by 0.07 eV per atom and volumes by 1% on average. Its competing phases and elements may have used any of our builds. Put on one zero, their energies agreed within 0.13 meV per atom in nine of ten, but about one magnetic run in fifty ended in another state."}, "notes": ["A learned potential took the relaxation's first steps, and DFT finished it. No distortion of lower symmetry was looked for, except any that an order of spins or orbitals brings, so the crystal may be unstable against one.", "The hull is built from a list of measured and predicted phases of these elements, in the same method. Most of those were relaxed by a learned potential and then loosely by DFT, which in a few left the potential's cell as it was.", "A label such as As1 counts that element's sites, in the structure's order.", "The formation energy is relative to bcc Ba, fcc Ca, black As (not its usual form) and O₂ molecules.", "Our list of phases has no other structure of this formula, so none was compared.", "The gap in r²SCAN is typically 20 to 30% too narrow, by our tests."], "structure": {"cell": {"a": 5.942, "b": 7.29, "c": 7.833, "alpha": 101.17, "beta": 90.28, "gamma": 95.83}, "sites": [["Ba", "2i", 0.22, 0.2685, 0.4336], ["Ca", "2i", 0.195, 0.1611, 0.8966], ["As", "2i", 0.2844, 0.6661, 0.8946], ["As", "2i", 0.3, 0.7704, 0.3112], ["O", "2i", 0.0824, 0.9013, 0.321], ["O", "2i", 0.0892, 0.8181, 0.8868], ["O", "2i", 0.2212, 0.4514, 0.7776], ["O", "2i", 0.2705, 0.6132, 0.1075], ["O", "2i", 0.2817, 0.6375, 0.462], ["O", "2i", 0.4499, 0.1015, 0.681], ["O", "2i", 0.4549, 0.233, 0.1254]], "relaxed_in": "r²SCAN", "before_relaxation": {"source": "a guess, made by putting other elements into another crystal's structure, and relaxing or resizing it with learned potentials", "space_group": "P-1", "cell": {"a": 5.932, "b": 7.306, "c": 7.835, "alpha": 100.92, "beta": 90.56, "gamma": 96.84}, "sites": [["Ba", "2i", 0.2103, 0.2715, 0.4341], ["Ca", "2i", 0.1914, 0.1673, 0.898], ["As", "2i", 0.2858, 0.6692, 0.8932], ["As", "2i", 0.3059, 0.7725, 0.3109], ["O", "2i", 0.0903, 0.9028, 0.319], ["O", "2i", 0.0923, 0.8203, 0.8856], ["O", "2i", 0.2161, 0.4544, 0.7767], ["O", "2i", 0.2736, 0.6157, 0.1065], ["O", "2i", 0.2809, 0.638, 0.4608], ["O", "2i", 0.4384, 0.1027, 0.6796], ["O", "2i", 0.451, 0.2309, 0.1287]]}}, "values": {"formation_energy_eV_per_atom": -2.287, "energy_above_hull_meV_per_atom": 0, "cohesive_energy_eV_per_atom": 4.99, "band_gap_eV": 4.56, "gap_is_direct": false, "least_direct_gap_eV": 4.67, "density_g_per_cm3": 4.41, "volume_Å3_per_atom": 15.05, "magnetic_order": "none", "dimensions_of_bonding": 3, "is_polar": false, "nearest_neighbours_Å": {"As–O": 1.66, "Ca–O": 2.28, "Ba–O": 2.64}, "neighbours": {"Ba": "9 O at 2.64 to 3.20 Å [1 more O at 3.48 Å]", "Ca": "6 O at 2.28 to 2.50 Å [CaO₆ octahedron, angles 76 to 108°]", "As1 and As2": "4 O at 1.66 to 1.78 Å [AsO₄ tetrahedron, angles 99 to 116°]", "O1": "1 As at 1.68 Å, 1 Ca at 2.31 Å and 2 Ba at 2.69 and 2.99 Å", "O2": "1 As at 1.69 Å, 2 Ca at 2.39 and 2.50 Å and 1 Ba at 3.03 Å", "O3, O6 and O7": "1 As at 1.66 to 1.67 Å, 1 Ca at 2.28 to 2.46 Å and 1 Ba at 2.76 to 2.89 Å", "O4": "2 As at 1.77 and 1.78 Å (129° apart)", "O5": "1 As at 1.66 Å and 3 Ba (1 at 2.64, 1 at 3.04 and 1 at 3.20 Å)"}, "shortest_distances_of_other_pairs_Å": {"Ba–As": 3.54, "Ca–Ca": 3.73, "Ba–Ca": 3.86}, "lowest_mixture_of_other_formulas": [{"formula": "Ba3(AsO4)2", "space_group": "R-3m", "share_of_atoms": 0.394, "formation_energy_eV_per_atom": -2.524, "structure_is_from": "the Materials Project"}, {"formula": "Ca2As2O7", "space_group": "P-1", "share_of_atoms": 0.333, "formation_energy_eV_per_atom": -2.277, "structure_is_by_analogy": true}, {"formula": "CaAs2O6", "space_group": "P-31m", "share_of_atoms": 0.273, "formation_energy_eV_per_atom": -1.935, "structure_is_from": "the Materials Project"}], "energy_above_that_mixture_meV_per_atom": -6}, "notes_on_the_results": {"notes": ["Through its 9 O, Ba shares a face with 1 Ca, edges with 3 Ba, 2 Ca and 2 As, and corners with 2 Ba and 5 As. Through its 6 O, Ca shares a face with 1 Ba, edges with 2 Ba and 1 Ca, and corners with 6 As. Through its 4 O, As1 shares corners with 3 Ba, 4 Ca and 1 As (As–O–As 129°). Through its 4 O, As2 shares edges with 2 Ba, and corners with 2 Ba, 2 Ca and 1 As (As–O–As 129°).", "The relaxed crystal is itself among the listed phases, one built by analogy with a form of BaCdAs₂O₇.", "No moments survive from a start with parallel spins.", "The band gap is indirect, from the zone-boundary point k = (0, 0.5, −0.5) to Γ. The least direct gap lies at Γ. Here k is in the reciprocal axes of the conventional cell."]}, "run_times": {"relaxation_and_ground_state": ["The learned potential PET-MAD, first guess at the structure, which DFT may not use (22 atoms): 16 s on 4 vCPUs (AMD EPYC).", "r²SCAN single point, 2 runs (22 atoms): 15 s (36 k-points, spin-polarised) and 21 s (140 k-points) on 16 vCPUs (AMD EPYC).", "r²SCAN relaxation (22 atoms, 36 k-points, 8 steps): 20 s on 16 vCPUs (AMD EPYC).", "r²SCAN single point with band energies, 2 runs (22 atoms, 36 k-points): 11 s (bands at 14 k-points) and 23 s (bands at 117 k-points) on 16 vCPUs (AMD EPYC).", "Together these used 25 vCPU-minutes."]}}